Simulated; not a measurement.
{"formula": "Sr2SmSbO6", "space_group": "P2_1/c", "property": "point defect", "of": {"defect": "Mg on Sm's site"}, "method": {"name": "HSE06 supercell at one k-point, with the atoms held where r²SCAN left them after a search in PBEsol, and corrected for its size", "program": "VASP 6.6.1, with our DFT code for the band gap and the permittivities, and pydefect 0.10.1 for the correction", "known_error": "Only two deep acceptors' levels were checked, which were 0.06 and 0.13 eV deeper than measured; it binds localised holes less deeply than our study in r²SCAN, by up to 2 eV in the widest gaps."}, "notes": ["Charges from +3 to −1 were calculated, in a supercell of 80 atoms whose images lie 11.7 Å apart. There, at one mean-value k-point, away from Γ, VASP relaxed 15 defect structures with PBEsol, and then, with r²SCAN, the best at each charge that the defect held. A relaxation stops, often at its first step in the second functional, once it is predicted to gain under 4 meV more in the first or 8 meV in the second, and that gain is counted. One that runs out of steps may have up to 50 meV left. The size correction (after Kumagai and Oba) uses a static permittivity of 15.8 to 18.6 by axis.", "This Mg has no valence electron left to give once the defect's charge is −1, so at +1 the further holes are on the host's atoms. Only the nearest neighbours are listed, so longer bonds may be left out.", "The remaining notes are on the crystal's structure and ground state.", "Sm is calculated as trivalent, with its 4f electrons held in the core, so their moment and levels are left out. Its PAW file is pslibrary's, regenerated with an added f projector that was set by agreement with VASP.", "Sm's empty 4f level may really lie below the conduction band, and narrow the gap.", "The gap in r²SCAN is usually too narrow, unless a real 4f level lies inside it.", "The ground state's values with spin–orbit coupling are our DFT code's without it, plus the changes that VASP finds in r²SCAN, since our DFT code can't add it with our PAW files that hold 4f electrons in the core."], "caution": "Some of these results are doubtful; see the notes after them.", "structure": {"cell": {"a": 5.859, "b": 5.948, "c": 10.159, "beta": 124.89}, "sites": [["Sr", "4e", 0.2602, 0.0388, 0.7503], ["Sm", "2a", 0, 0, 0], ["Sb", "2d", 0.5, 0, 0.5], ["O", "4e", 0.1845, 0.0268, 0.2691], ["O", "4e", 0.2714, 0.6933, 0.0429], ["O", "4e", 0.3582, 0.2276, 0.0473]], "relaxed_in": "r²SCAN", "starting_structure": "a calculated one from the Materials Project"}, "values": {"host_band_gap_eV": 5.63, "stable_charges": [1, 0, -1], "transition_levels": [{"charges": "+1/0", "above_valence_band_eV": 0.65, "below_conduction_band_eV": 4.98}, {"charges": "0/-1", "above_valence_band_eV": 0.7, "below_conduction_band_eV": 4.93}]}, "ground_state": {"method": "r²SCAN", "program": "our DFT code", "energy_above_hull_meV_per_atom": 0, "magnetic_order_without_4f_moments": "none"}, "notes_on_the_results": {"notes": ["VASP then ran HSE06 on three of the defect's structures and on the perfect cell, with the atoms held. Those are the states that were stable in r²SCAN or might become so, and the hybrid hasn't tested any other charge. The valence-band top is the perfect cell's highest level, moved by r²SCAN's step from its k-point to the true top, and the gap of 5.6 eV is HSE06's by our DFT code. These values leave out spin–orbit coupling, which hardly changes the ground state's gap. The 4f electrons of Sm are held in the core, so any band edge, level or trapping that they would bring is left out.", "As the Fermi level rises through the gap, the defect's charge goes from +1 to 0, then −1. (+1/0) lies 0.65 eV above the valence-band top and 4.98 eV below the conduction-band bottom. (0/−1) lies 0.70 eV above the valence-band top and 4.93 eV below the conduction-band bottom.", "Counting from the valence-band top, the study from r²SCAN's energies, in the same gap, has (+1/0) unsettled at 0.05 eV; (0/−1) at 1.14 eV. That study's energy at a charge of 0 isn't plain r²SCAN's, whose self-interaction tends to spread a carrier. The trapped hole's energy is taken from its orbital, as calculated in the same structure without that carrier.", "At a charge of −1, it has 6 O at 2.19 to 2.23 Å, where Sm had 6 O at 2.30 Å. At a charge of 0, with one unpaired electron and 64% of the atoms' spin on one O, it has 6 O at 2.12 to 2.29 Å, where Sm had 6 O at 2.30 Å. At a charge of +1, it has 6 O at 2.06 to 2.45 Å, where Sm had 6 O at 2.30 Å, and 2 O atoms have moved 0.7 to 0.8 Å off their sites, and two O have formed a bond of 1.55 Å.", "With self-interaction taken out, the study in r²SCAN traps a hole 1.14 eV from the valence-band top, at a charge of 0. Methods can differ by half an eV or more on such a carrier, even on one structure.", "The charge 0 is stable by only 0.02 eV, which is within this method's error, so it may not be stable at all. In the study in r²SCAN, the last hole at a charge of +1 is bound hardly more deeply, if at all, than one that traps itself in the perfect crystal, which gains 0.67 eV with its self-interaction avoided. So it may belong or pass to the host, and that charge may not be stable. HSE06 often makes so wide a gap too narrow, by a few tenths of an eV or, in the widest, by over 2 eV, so levels may lie further from one edge or both than is given, and one just inside the true gap may be missed.", "The remaining notes are on the crystal's structure and ground state.", "Learned potentials relaxed some other structures of this formula and put them higher, and DFT didn't calculate them, so one may still be lower."]}, "run_times": {"this_property": ["Our DFT code, r²SCAN single point (20 atoms, 36 k-points): 9 s on 4 vCPUs (Intel Xeon).", "Our DFT code, HSE06 single point with band energies (20 atoms, 24 k-points, bands at 3 k-points): 2.2 min on 16 vCPUs (Intel Xeon).", "Our DFT code, r²SCAN single point with band energies (20 atoms, 64 k-points, bands at 4 k-points): 31 s on 4 vCPUs (Intel Xeon).", "Our DFT code, r²SCAN DFPT Γ-point phonons, permittivity and Born charges with their ground state (20 atoms, 36 k-points, 144-point k-mesh for the field's response in a reduced basis): 7.5 min on 16 vCPUs (AMD EPYC).", "pydefect, finite-size charge corrections, 22 runs: 2 to 3 s each on 4 vCPUs, summing to 51 s.", "Its runs, timed or not, include those on the perfect crystal, and the semilocal search for the defect's structures."]}}